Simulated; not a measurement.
{"formula": "Cs2Li2NpSe4", "space_group": "C2/m", "property": "electric field gradients and quadrupole couplings", "method": {"name": "r²SCAN+rVV10", "program": "dft", "known_error": "In our tests on 74 crystals, none a known magnet or with a U, 83 quadrupole couplings lay typically 10% from the measured ones, but small ones can be far off, and in four salts with nearly degenerate d orbitals Fe's Mössbauer splittings were mostly 1.6 to 3 times too large."}, "notes": ["The gradients are for atoms at rest. Vzz is the tensor's principal value of largest size. A coupling is the size of eQVzz/h, for the isotope's tabulated quadrupole moment Q (Stone, IAEA, INDC(NDS)-0833, 2021). A site's number counts its element's sites in the structure's order.", "Spin–orbit coupling is left out, which can move the gradients at and beside Np. In our tests it moved some heavy elements' by next to nothing, and Bi's in Bi₂Se₃ by over half.", "The gradients are those of the magnetic state, whose order, uneven filling of the orbitals or slight distortion can give a site a gradient or an asymmetry that the structure's symmetry forbids. Where it makes a site's atoms differ, the largest is given. An NQR line leaves out the hyperfine field of that order, which would split it.", "The remaining notes are on the crystal's structure and ground state.", "A partly filled 5f shell has several states in r²SCAN, and a calculation can end in one that is up to 0.1 eV per atom above the lowest, with another gap and another ranking of the magnetic orders.", "The ground state's moments on neptunium are the spins alone, without the orbital moments that spin–orbit coupling brings. The real moments on neptunium, and their order, may be quite different, or they may vanish.", "r²SCAN puts the filled 5f levels of neptunium too high and the empty ones too low, so the real gap may be much wider than r²SCAN's.", "With spin–orbit coupling a gap in r²SCAN+rVV10 is usually too narrow, so it needn't be nearer the real one than the gap without.", "r²SCAN+rVV10 can choose the wrong magnetic order, or give one to a crystal that really has none."], "caution": "Some of these results are doubtful; see the notes after them.", "structure": {"cell": {"a": 15.595, "b": 4.297, "c": 8.198, "beta": 108.74}, "sites": [["Cs", "4i", 0.1391, 0, 0.5624], ["Li", "4i", 0.3191, 0, 0.0147], ["Np", "2a", 0, 0, 0], ["Se", "4i", 0.1896, 0, 0.1528], ["Se", "4i", 0.4826, 0, 0.2206]], "relaxed_in": "r²SCAN+rVV10", "starting_structure": "a calculated one from the Alexandria database"}, "values": {"sites": {"Cs": {"Vzz_1e21_V_per_m2": -6.66, "asymmetry": 0.07, "isotope": "133Cs", "quadrupole_coupling_size_MHz": 0.552, "highest_NQR_line_MHz": 0.118}, "Li": {"Vzz_1e21_V_per_m2": -0.046, "asymmetry": 0.77, "Vzz_axis": "along b", "isotope": "7Li", "quadrupole_coupling_size_MHz": 0.045, "highest_NQR_line_MHz": 0.024}, "Np": {"Vzz_1e21_V_per_m2": null}, "Se1": {"Vzz_1e21_V_per_m2": -2.52, "asymmetry": 0.96}, "Se2": {"Vzz_1e21_V_per_m2": 2.54, "asymmetry": 0.72}}}, "ground_state": {"method": "r²SCAN+rVV10", "program": "dft", "energy_above_hull_meV_per_atom": 0, "magnetic_order": "antiferromagnetic"}, "notes_on_the_results": {"notes": ["In 10²¹ V/m², Vzz comes out as +13.5 (asymmetry 0.03) at Np. That isn't given as a value, since the f shell may be partly filled, and this calculation can't be relied on for which of its orbitals are filled.", "Where the asymmetry is near 1, Vzz's sign and axis say little."]}, "run_times": {"this_property": ["r²SCAN+rVV10 single point with electric field gradients (18 atoms, 80 k-points, spin-polarised): 7.4 min on 16 vCPUs (Intel Xeon)."]}}